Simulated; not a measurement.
{"formula": "HgGaAlSe4", "space_group": "I-4", "property": "orbital make-up of the electronic states", "method": {"name": "r²SCAN+rVV10, with Löwdin's projections of the states", "program": "our DFT code", "known_error": "In our tests on 61 crystals, our DFT code and VASP agreed within 0.05 eV on a centre and 1 point on a share nine times in ten, but another choice of orbitals often changes a share by 10 to 60% of itself, and typically moves a centre by 0.1 eV, or by 0.3 for an early metal's d and 0.7 for a metal's p."}, "notes": ["Our DFT code projects the states on free atoms' orbitals, made orthogonal by Löwdin's method, and our own script averages over energy, so counts and shares are approximate.", "A shell's centre is the mean energy of the middle 80% of its filled states, over all its element's atoms, and its marks are the means around their 10% and 90% points. Its count includes its share of the bonds, so a formally empty shell has one too.", "Energies are from the valence-band top, and states are counted down to −17 eV. A shell may have gaps between its marks, so its centre is a mean and needn't be a level. Weight in a distant band can pull a mark far out, and the centre too.", "The shares of the highest filled and the lowest empty state are means over any states that are degenerate with them. Those within 0.3 eV can differ, since a flatter band nearby can outweigh that state.", "These states are calculated without spin–orbit coupling, which would split Hg 5d and Se 4p.", "The remaining notes are on the crystal's structure and ground state.", "The gap in r²SCAN+rVV10 is typically 20 to 30% too narrow, by our tests.", "With spin–orbit coupling a gap in r²SCAN+rVV10 is usually too narrow, so it needn't be nearer the real one than the gap without."], "caution": "Some of these results are doubtful; see the notes after them.", "values": {"filled_shells": {"Hg 5d": {"electrons_per_atom": 10.0, "centre_eV": -6.23, "lower_mark_eV": -6.6, "upper_mark_eV": -4.9}, "Ga 4s": {"electrons_per_atom": 1.0, "centre_eV": -6.99, "lower_mark_eV": -13.2, "upper_mark_eV": -4.0}, "Ga 4p": {"electrons_per_atom": 1.7, "centre_eV": null, "lower_mark_eV": null, "upper_mark_eV": -1.3}, "Al 3p": {"electrons_per_atom": 1.7, "centre_eV": null, "lower_mark_eV": null, "upper_mark_eV": -1.4}, "Se 4p": {"electrons_per_atom": 4.6, "centre_eV": -2.18, "lower_mark_eV": -5.4, "upper_mark_eV": -0.4}}, "shares_within_0.3_eV_of_the_valence_band_top_percent": {"Se 4p": 90, "Hg 5d": 3, "Ga 4p": 2, "Al 3p": 1, "the rest": 4}, "shares_within_0.3_eV_of_the_conduction_band_bottom_percent": {"Se 4p": 32, "Ga 4s": 13, "Ga 4p": 1, "the rest": 53}, "shares_of_the_highest_filled_state_percent": {"Se 4p": 92, "Hg 5d": 4, "Ga 4p": 1, "the rest": 4}, "shares_of_the_lowest_empty_state_percent": {"Se 4p": 28, "Ga 4s": 15, "the rest": 57}}, "structure": {"cell": {"a": 5.765, "c": 10.738}, "sites": [["Hg", "2a", 0, 0, 0], ["Ga", "2b", 0, 0, 0.5], ["Al", "2c", 0, 0.5, 0.25], ["Se", "8g", 0.2248, 0.2373, 0.6404]], "relaxed_in": "r²SCAN+rVV10", "starting_structure": "a calculated one, made by putting other elements into a structure from the Materials Project or the Crystallography Open Database and relaxing it with the learned potential PET-OMat"}, "ground_state": {"method": "r²SCAN+rVV10", "program": "our DFT code", "energy_above_hull_meV_per_atom": 1, "magnetic_order": "none"}, "notes_on_the_results": {"notes": ["Part of Ga 4p lies far down, among the s bands, which pull its lower mark down to −12.6 eV, and can pull its centre too, which comes out at −5.39 eV, so neither is given as a value.", "Part of Al 3p lies far down, among the s bands, which pull its lower mark down to −12.8 eV, and can pull its centre too, which comes out at −5.62 eV, so neither is given as a value.", "The rest of the states lies in shells that aren't named, such as most elements' outer s, or in no orbital, as between the atoms. At the conduction-band bottom it is so large that the named shells are a poor description. Most metals' empty p shells aren't projected on, so their neighbours' counts and shares take in part of that weight."]}, "run_times": {"this_property": ["Our DFT code, r²SCAN+rVV10 single point with density of states (7 atoms, 5×5×5 k-mesh, 11×11×11 k-mesh for the density of states): 37 s on 16 vCPUs (Intel Xeon)."]}}